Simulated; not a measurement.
{"formula": "LiAgAt2", "space_group": "P3m1", "property": "spin–orbit splittings at the band edges", "method": {"name": "r²SCAN with spin–orbit coupling", "program": "dft", "known_error": "In our tests on 11 semiconductors with no atom heavier than tellurium, r²SCAN's split-off energies were typically 5% under the measured ones (in Carrier and Wei, arXiv:cond-mat/0403409), while its gaps are usually too narrow, and its spin splittings have had only one test against measurement (Sakano et al., arXiv:1205.3005)."}, "notes": ["The bands, and so the gap, were made self-consistent with spin–orbit coupling, with no atom moved.", "Coordinates of k are in the reciprocal axes of the conventional cell.", "The remaining notes are on the crystal's structure and ground state.", "Nearly all the compounds of At from which the hull is built are copies of like elements' compounds, so a missing competing phase is likelier than usual.", "Spin–orbit coupling, left out unless a result names it, is strong in At. In our r²SCAN tests it raised four astatides' formation energies by 0.2 eV per At atom, lowered KAtF₄'s by as much, and narrowed the astatides' gaps by up to 0.9 eV.", "The gap in r²SCAN+rVV10 is typically 20 to 30% too narrow, by our tests.", "With spin–orbit coupling a gap in r²SCAN+rVV10 is usually too narrow, so it needn't be nearer the real one than the gap without."], "values": {"r²SCAN_gap_without_the_coupling_eV": 1.78, "r²SCAN_gap_with_the_coupling_eV": 1.08, "valence_top_at": "near k = (0, 0, 0.01)", "conduction_bottom_at": "near k = (0.01, 0, 0)", "valence_spin_splitting_meV": 1, "valence_spin_splitting_coefficient_α_eV_Å": "under 0.05", "conduction_spin_splitting_meV": 13, "conduction_spin_splitting_coefficient_α_eV_Å": 0.63}, "structure": {"cell": {"a": 4.705, "c": 7.609}, "sites": [["Li", "1a", 0, 0, 0], ["Ag", "1b", "1/3", "2/3", 0.4891], ["At", "1a", 0, 0, 0.6249], ["At", "1b", "1/3", "2/3", 0.1079]], "relaxed_in": "r²SCAN+rVV10", "starting_structure": "a guess, made by putting other elements into another crystal's structure, with its cell estimated from like compounds, by learned potentials and a fit to DFT's volumes"}, "ground_state": {"method": "r²SCAN+rVV10", "program": "dft", "energy_above_hull_meV_per_atom": 40, "magnetic_order": "none"}, "notes_on_the_results": {"notes": ["Without the coupling, the valence edge at Γ has three levels within 247 meV. With it, the second pair of levels there lies 177 meV lower than the first, and the third 1.17 eV lower. The closest fit to one threefold level has a split-off energy of 1.07 eV. That doesn't count as a value, since without the coupling another level lies 1.17 eV lower, and the coupling here may be strong enough to mingle the two.", "Without the coupling, the conduction edge isn't a threefold level that lies clear of the other bands, so it gets no split-off energy.", "Spins at the valence edge: the band's two branches lie within 1 meV of each other. Near Γ they have no splitting that is linear in k, or one with a coefficient under 0.05 eV Å. The fit gives about 0.031, which is too small to be resolved here.", "Spins at the conduction edge: the band's two branches lie 13 meV apart. The edge lies 0.011 Å⁻¹ from Γ, where time reversal makes them meet, and 3.4 meV lower than the band there. Near Γ they part by 2αk, with a linear coefficient α of 0.63 eV Å across [0 0 1] and next to nothing along it. The spins circle round the point at right angles to k, in Rashba's pattern. Their component along any one axis makes up at most 50% of their squared length, with each direction of k weighted by its splitting squared. Rashba's pattern makes up 100% of the spins' squared length, with the same weights."]}, "run_times": {"this_property": ["r²SCAN single point, 2 runs (4 atoms): 9 s (75 k-points) and 20 s (320 k-points) on 4 vCPUs (Intel Xeon).", "r²SCAN single point with band energies, 2 runs (4 atoms, 75 k-points): 13 s (bands at 7 k-points) and 26 s (bands at 68 k-points) on 4 vCPUs (Intel Xeon).", "r²SCAN+SOC single point with band energies (4 atoms, 75 k-points, with a search for the band edges over many further k-points): 27 s on 16 vCPUs (AMD EPYC).", "Together these used 12 vCPU-minutes."]}}